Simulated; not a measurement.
{"formula": "WCo5Al4", "space_group": "P4/mmm", "property": "electric field gradients and quadrupole couplings", "method": {"name": "r²SCAN", "program": "dft", "known_error": "In our tests on 74 crystals, none a known magnet or with a U, 83 quadrupole couplings lay typically 10% from the measured ones, but small ones can be far off, and in four salts with nearly degenerate d orbitals Fe's Mössbauer splittings were mostly 1.6 to 3 times too large."}, "notes": ["The gradients are for atoms at rest. Vzz is the tensor's principal value of largest size. A coupling is the size of eQVzz/h, for the isotope's tabulated quadrupole moment Q (Stone, IAEA, INDC(NDS)-0833, 2021). A site's number counts its element's sites in the structure's order.", "Spin–orbit coupling is left out, which can move the gradients at and beside W. In our tests it moved some heavy elements' by next to nothing, and Bi's in Bi₂Se₃ by over half.", "We haven't compared a gradient at W with measurement, so the known error doesn't cover it.", "The gradients are those of the magnetic state, whose order, uneven filling of the orbitals or slight distortion can give a site a gradient or an asymmetry that the structure's symmetry forbids. Where it makes a site's atoms differ, the largest is given. An NQR line leaves out the hyperfine field of that order, which would split it.", "The remaining notes are on the crystal's structure and ground state.", "r²SCAN puts the magnetic metals Cr, Fe and Co too low in energy beside many of their compounds, so one that has been made can seem unstable, most of all where that element is among its competing phases.", "r²SCAN can give a metal moments that are too large, or that the real one lacks, and can choose the wrong order."], "caution": "Some of these results are doubtful; see the notes after them.", "values": {"sites": {"W": {"Vzz_1e21_V_per_m2": 10.7, "asymmetry": 0.0}, "Co1": {"Vzz_1e21_V_per_m2": 1.32, "asymmetry": 0.0, "isotope": "59Co", "quadrupole_coupling_size_MHz": 13.4, "highest_NQR_line_MHz": 2.88}, "Co2": {"Vzz_1e21_V_per_m2": null}, "Co3": {"Vzz_1e21_V_per_m2": 1.45, "asymmetry": 0.0, "isotope": "59Co", "quadrupole_coupling_size_MHz": 14.7, "highest_NQR_line_MHz": 3.15}, "Al1": {"Vzz_1e21_V_per_m2": -0.06, "asymmetry": 0.0, "Vzz_axis": "along c", "isotope": "27Al", "quadrupole_coupling_size_MHz": 0.203, "highest_NQR_line_MHz": 0.061}, "Al2": {"Vzz_1e21_V_per_m2": -0.09, "asymmetry": 0.0, "Vzz_axis": "along c", "isotope": "27Al", "quadrupole_coupling_size_MHz": 0.319, "highest_NQR_line_MHz": 0.096}}}, "structure": {"cell": {"a": 2.795, "c": 15.094}, "sites": [["W", "1a", 0, 0, 0], ["Co", "1d", 0.5, 0.5, 0.5], ["Co", "2h", 0.5, 0.5, 0.113], ["Co", "2h", 0.5, 0.5, 0.3087], ["Al", "2g", 0, 0, 0.2131], ["Al", "2g", 0, 0, 0.4043]], "relaxed_in": "r²SCAN", "starting_structure": "a calculated one from the Alexandria database"}, "ground_state": {"method": "r²SCAN", "program": "dft", "energy_above_hull_meV_per_atom": 29, "magnetic_order": "antiferromagnetic"}, "notes_on_the_results": {"notes": ["In 10²¹ V/m², Vzz comes out as −0.05 (asymmetry 0.00) at Co2. That isn't given as a value, since it changes much with the k-points.", "By Löwdin's projections, Al1's p orbital along the axis of Vzz holds 0.89 electrons, and the two across it 0.82 each on average; Al2's p orbital along the axis of Vzz holds 0.82 electrons, and the two across it 0.80 each on average. These counts move charge from anions to cations, so they compare only between sites with like neighbours, and to about 0.03 electron. In our tests an imbalance of under 0.2 electron followed the gradient poorly.", "At W, Co1 and Co3, a coarser mesh of k-points may change the gradient by up to a quarter, or by 0.04 × 10²¹ V/m² where it is small."]}, "run_times": {"this_property": ["r²SCAN single point with electric field gradients, 2 runs (20 atoms, spin-polarised): 29 s (400 k-points) and 81 s (1,024 k-points) on 16 vCPUs (AMD EPYC).", "r²SCAN single point (20 atoms, 400 k-points, spin-polarised): 35 s on 16 vCPUs (AMD EPYC).", "Together these used 39 vCPU-minutes."]}}